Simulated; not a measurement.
{"formula": "KBaVF6", "space_group": "P3m1", "property": "Bader charges", "method": {"name": "r²SCAN+U (U = 1 eV on V), with Bader's analysis of the density", "program": "our DFT code", "known_error": "In our tests on over 100 crystals, our DFT code's and VASP's mean charges of an element differed by 0.01 e in the median, and by about 0.3 e at most, in perchlorates, where our DFT code's match a calculation with all the electrons."}, "notes": ["A Bader charge is not an oxidation state: in a salt it's usually smaller, and in an alloy it also counts how the atoms share the space.", "Our own script averages the atoms' charges, and gives any maximum of the density on a bond between two like atoms of a non-metal or metalloid to those atoms.", "The remaining notes are on the crystal's structure and ground state.", "In our tests on five chlorides and bromides, the gap in r²SCAN with a U was up to 1.5 eV too narrow. We have tested no fluoride, whose gap may be several eV too narrow.", "r²SCAN+U can choose the wrong magnetic order, or give one to a crystal that really has none."], "caution": "The crystal's structure or ground state is in some doubt; see the notes after the results.", "values": {"mean_charges_e": {"K": 0.9, "Ba": 1.75, "V": 2.1, "F": -0.79}, "mean_basin_volumes_Å3": {"K": 17.5, "Ba": 22.5, "V": 7.6, "F": 13.5}}, "structure": {"cell": {"a": 5.725, "c": 4.534}, "sites": [["K", "1a", 0, 0, 0], ["Ba", "1b", "1/3", "2/3", 0.4419], ["V", "1c", "2/3", "1/3", 0.7357], ["F", "3d", 0.4985, 0.5015, 0.9564], ["F", "3d", 0.8291, 0.1709, 0.4962]], "relaxed_in": "r²SCAN+U (U = 1 eV on V)", "starting_structure": "a calculated one from the Alexandria database"}, "ground_state": {"method": "r²SCAN+U", "program": "our DFT code", "energy_above_hull_meV_per_atom": 0, "magnetic_order": "ferromagnetic", "kind_of_order_is_decided_in_this_method": false}, "notes_on_the_results": {"notes": ["The remaining notes are on the crystal's structure and ground state.", "The magnetic order is undecided, since the lowest states are too close to rank with confidence."]}, "run_times": {"this_property": ["Our DFT code, r²SCAN+U single point with Bader charges (9 atoms, 384 k-points, spin-polarised): 34 s on 4 vCPUs (AMD EPYC)."]}}